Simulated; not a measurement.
{"formula": "C18H10S2", "space_group": "P2_1/c", "property": "effective masses", "method": {"name": "r²SCAN+rVV10 without spin–orbit coupling or phonons, as the bare bands' conductivity masses, averaged over each edge's carriers at 300 K", "program": "The DFT code and BoltzTraP2 26.3.1", "known_error": "We have no test on crystals of molecules or on bands as narrow as its electrons', whose masses depend strongly on the functional, and whose real carriers often hop as small polarons."}, "notes": ["A carrier's mass is the harmonic mean over directions.", "The distance to the next band is the least at one k-point, among the states within 0.1 eV of the edge.", "Coordinates of k are in the reciprocal axes of the conventional cell.", "The remaining notes are on the crystal's structure and ground state.", "In a crystal of molecules, the gap in r²SCAN+rVV10 was typically 35 to 45% narrower than by G₀W₀ in our tests."], "structure": {"cell": {"a": 9.395, "b": 5.844, "c": 13.087, "beta": 121.54}, "sites": [["C", "4e", 0.0319, 0.2028, 0.0694], ["C", "4e", 0.083, 0.5412, 0.4389], ["C", "4e", 0.1129, 0.1598, 0.0082], ["C", "4e", 0.1805, 0.5454, 0.3828], ["C", "4e", 0.184, 0.7114, 0.3072], ["C", "4e", 0.2816, 0.1509, 0.9105], ["C", "4e", 0.2887, 0.6829, 0.2632], ["C", "4e", 0.3885, 0.1791, 0.8677], ["C", "4e", 0.3919, 0.0097, 0.7947], ["H", "4e", 0.0566, 0.1428, 0.6221], ["H", "4e", 0.1051, 0.6386, 0.7834], ["H", "4e", 0.289, 0.6893, 0.7033], ["H", "4e", 0.4678, 0.1711, 0.3914], ["H", "4e", 0.4748, 0.0279, 0.761], ["S", "4e", 0.2571, 0.1598, 0.503]], "relaxed_in": "r²SCAN+rVV10", "starting_structure": "a measured one from the Crystallography Open Database"}, "values": {"electron_mass_mₑ": 3.4, "electron_masses_by_direction_mₑ": {"at 4° from a": 1.9, "along b": 3.6, "at 4° from the normal to the ab plane": 16}, "electron_density_of_states_mass_mₑ": 6.6, "effective_density_of_conduction_states_at_300_K_per_cm3": 4.2e+20, "conduction_bottom_at": "zone-boundary point k = (0.5, 0.5, −0.5)", "distance_to_the_next_conduction_band_eV": 0.0, "hole_mass_mₑ": 1.2, "hole_masses_by_direction_mₑ": {"at 13° from a": 0.63, "along b": 2.1, "at 13° from the normal to the ab plane": 2.1}, "hole_density_of_states_mass_mₑ": 1.3, "effective_density_of_valence_states_at_300_K_per_cm3": 3.8e+19, "valence_top_at": "zone-boundary point k = (0.5, 0, 0)", "distance_to_the_next_valence_band_eV": 0.09}, "ground_state": {"method": "r²SCAN+rVV10", "program": "dft", "energy_above_hull_meV_per_atom": 144, "magnetic_order": "none"}, "notes_on_the_results": {"notes": ["Two bands meet at the conduction bottom, to within 5 meV."]}, "run_times": {"this_property": ["r²SCAN+rVV10 single point with band energies, 6 runs (60 atoms, 18 k-points): from 10 s (bands at 1 k-point) to 1.7 min (bands at 259 k-points) on 16 vCPUs (Intel Xeon), summing to 6.4 min.", "BoltzTraP2, band interpolation and Boltzmann transport (60 atoms, 4 bands, 485 irreducible k-points): 2 s on 4 vCPUs (Intel Xeon).", "Together these used 1.7 vCPU-hours."]}}